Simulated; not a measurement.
{"reaction": "[Hf(OH)₄(H₂O)₂] + C₁₀H₁₆N₂O₈ ⇌ [Hf(C₁₀H₁₂N₂O₈)(H₂O)₂] + 4 H₂O", "what": "Exchange of hydroxide, oxide or water for C₁₀H₁₆N₂O₈, to give Hf(IV) with 1 × ethylenediaminetetraacetate, at a net charge of 0", "ligand": {"name": "ethylenediaminetetraacetate", "as_a_neutral_molecule": "C₁₀H₁₆N₂O₈", "SMILES_without_its_movable_protons,_and_with_its_donors_numbered": "[O-:3]C(=[O:7])C[N:1](CC([O-:4])=[O:8])CC[N:2](CC([O-:5])=[O:9])CC([O-:6])=[O:10]"}, "about": "An equilibrium in water at 25 °C and infinite dilution, of the sort that decides what wet etches, cleans and polishes dissolve and keep in solution. A complex here has one central atom, and is given in its lowest form found, with whatever number of bound waters that has. Ions and ligands are crossed to fill series, so many of these species would really precipitate, polymerise or react further, or form too slowly to be seen, and none of that is considered.", "series": ["Exchange of hydroxide, oxide or water for C₁₀H₁₆N₂O₈, to give M(IV) with 1 × ethylenediaminetetraacetate, at a net charge of 0", "Exchange of hydroxide, oxide or water for L, with a charge of 0, to give Hf(IV) with 1 × L, at a net charge of 0", "Exchange of hydroxide, oxide or water for C₁₀H₁₆N₂O₈, to give Hf(IV) with n × ethylenediaminetetraacetate, at a net charge of 0", "Exchange of hydroxide, oxide or water for C₁₀H₁₆N₂O₈, to give Hf(IV) with 1 × ethylenediaminetetraacetate, at a net charge of q"], "method": {"solvent": "There are two models of the water, both inside a continuum. The fuller one gives each solute 12 explicit outer waters, beyond any that are bound to its centre. The other has no outer waters. The continuum has no hydrogen bonds, and hydrates small or highly charged ions too weakly, so without outer waters a reaction that neutralises charge is often too favourable by many powers of ten.", "structures": "The learned potential OrbMol-v2, with a cheap continuum and corrections from DFT, searched the number of bound waters, the donors, the protons' places, the shape and the conformation. The lowest forms were then relaxed in B3LYP-D4 by PySCF, in C-PCM water with SMD's radii, with def2-SVP on H to F, def2-TZVP on heavier atoms (less the main groups' f functions), and diffuse functions on N, chalcogens and halogens. They were ranked by their free energy in ωB97M-V, the main method, less 8 kJ/mol for each bound water, which is our estimate of its gain from outer waters. The lowest was given outer waters, as were any close second and any likely form with one or two more bound waters, which may last only among outer ones. The lowest of those was then taken, by that method and the potential's vibrations, or by DFT's own where those were in doubt. It's used in every method. The model with no outer waters uses the form from which that cluster was begun, which needn't be its own lowest. Except under its clusters, a species is described below as it is with no outer waters.", "outer_waters": "The learned potential searched about 250 arrangements of the outer waters on that form, and B3LYP-D4 relaxed the whole of the likeliest cluster in which the solute keeps its protons and ligands. Its vibrations are from one-sided differences of DFT's forces, less the potential's estimate of their anharmonic error. A solute X has the chemical potential of X(H₂O)₁₂, less that of (H₂O)₁₂ at a twelfth of the liquid's concentration. One minimum so stands for the liquid's many arrangements. Bound waters may come off as it relaxes, which leaves more than 12 outer ones, and those further ones are subtracted at water's own chemical potential. The solute's conformation isn't searched again among the waters, so it may keep an inner hydrogen bond that they would really open. A free ligand, or an ion with only water's ligands, usually has the mean of two or three independent searches. Any CCSD(T) value with outer waters is ωB97M-V's, plus what CCSD(T) changes in the reaction without them, in which each proton is for this counted as H₃O⁺ less H₂O. There is none if a species has another form among the waters.", "free_energies": "All methods share the terms for nuclear motion: a rigid rotor with B3LYP-D4's unscaled harmonic vibrations, from differences of its forces, with Grimme's free-rotor entropy for modes under about 100 cm⁻¹. Small imaginary wavenumbers, which waters' nearly free turns often give, count as real. The terms include the spin's multiplicity and the symmetry number, which for a complex and its clusters is that of its donors on the nearest ideal polyhedron, halved if it's chiral and its ligand isn't. A linear complex has the whole molecule's, if that is larger. Other forms, conformers and orbital degeneracy aren't counted. Solutes are at 1 mol/L, and water is the pure liquid.", "stand_ins": "So it searched again, with a closed-shell element standing in for the centre, for the outer waters of [Hf(OH)₄(H₂O)₂], and for the outer waters of [Hf(C₁₀H₁₂N₂O₈)(H₂O)₂]. DFT relaxed both results with the real element, and the second was taken if it was clearly lower or a new form.", "open_forms": "Where one of the free ligand's lowest forms was closed by a hydrogen bond from an acidic OH, its open conformers were searched too, and the lowest was also given outer waters, unless it lay far higher.", "energies": "Final energies are single points by PySCF, in the def2-TZVPD basis with density fitting, in SMD's continuum of water at 25 °C, with SMD18's radii for Br and I and at least 2 Å for each metal. Elements past Kr have def2's scalar-relativistic core potentials, and there is no other relativity, no spin–orbit coupling and no counterpoise correction. The second continuum is C-PCM, with 1.2 times the van der Waals radii (1.32 Å for H, and at least 2.4 Å for metals) and no surface tensions. The values in a vacuum are on the same structures. There most ions with two or more negative charges don't bind their last electrons, which only the basis holds in.", "water": "With outer waters, a water molecule's chemical potential is the step from (H₂O)₁₂ to (H₂O)₁₃, by the means of about 16 searches of each. Without them, it's that of one molecule in the continuum, at 55.34 mol/L.", "properties": "Charges, spins and Wiberg's bond orders are of ωB97M-V's orbitals in SMD, in intrinsic atomic orbitals that are built on the free atoms' Hartree–Fock orbitals. The frontier levels are that calculation's too, where the lowest empty one is often a diffuse state, and the dipole is about the centre of mass.", "tests": "Of 464 species that were searched again with twice the starts, 13 came out over 14 kJ/mol lower with outer waters, which is 2.5 powers of ten in a constant, and 13 as much higher. The largest fall was 25 kJ/mol. Of 925 searches of outer waters on ions that had several, 1 ended over 25 kJ/mol above their middle one, or the lower of two. Such a stray is left out, but wouldn't be noticed in a complex with a ligand, which nearly always has only one. In 189 reactions with no outer waters, ωB97M-V/def2-QZVPPD was 2.9 kJ/mol from the main method on average (4.2% of their free energies' mean size). In 189 reactions with no outer waters, ωB97M-V by Psi4 was 0.9 kJ/mol from the main method on average (1.3% of their free energies' mean size).", "runs": "The runs below include those on rival forms, whose warnings needn't apply to the forms that are used."}, "results": [{"model": "with 12 outer waters", "equation": "[Hf(OH)₄(H₂O)₂] + C₁₀H₁₆N₂O₈ ⇌ [Hf(C₁₀H₁₂N₂O₈)(H₂O)₂] + 4 H₂O", "known_error": "We found too few measured constants of this sort to check it. As a rough guide, this is the check of our binding constants. Against 553 binding constants that were measured, or follow from measured constants, ωB97M-V's values with 12 outer waters were 2.5 powers of ten off on average (50% of their mean size), with a mean error of +1.8.", "scatter": "Independent searches of one solute's outer waters scatter by about 6 kJ/mol, which here is a standard deviation of about 1.3 in the value.", "log₁₀ K of exchange": {"ωB97M-V": 30.8, "PBE0-D3(BJ)": 30.7, "r²SCAN-D4": 27.3}, "agreement": "The 3 methods agree in sign, and span 3.5, or 11% of ωB97M-V's value. They share the structures and the model of the water, whose errors aren't in that spread."}, {"model": "with no outer waters", "equation": "[Hf(OH)₄(H₂O)₂] + C₁₀H₁₆N₂O₈ ⇌ [Hf(C₁₀H₁₂N₂O₈)(H₂O)₂] + 4 H₂O", "known_error": "We found too few measured constants of this sort to check it. As a rough guide, this is the check of our binding constants. Against 553 binding constants that were measured, or follow from measured constants, ωB97M-V's values with no outer waters were 9.3 powers of ten off on average (185% of their mean size), with a mean error of +9.3.", "log₁₀ K of exchange": {"ωB97M-V": 36.5, "PBE0-D3(BJ)": 34.9, "r²SCAN-D4": 32.0, "LC-ωPBE-D3(BJ)": 38.1}, "agreement": "The 4 methods agree in sign, and span 6.1, or 17% of ωB97M-V's value. They share the structures and the model of the water, whose errors aren't in that spread.", "in_another_continuum": {"ωB97M-V in C-PCM": 40.2}}], "free_energy's_parts_kJ_per_mol": {"ωB97M-V energy in a vacuum": -306.6, "ωB97M-V SMD solvation": 150.5, "B3LYP-D4 nuclear motion, with spin and symmetry": -52.2, "total with no outer waters": -208.3, "ωB97M-V change to the model with outer waters": 32.6, "total with 12 outer waters": -175.6}, "species": [{"species": "[Hf(OH)₄(H₂O)₂]", "spin": "singlet", "coordination_number": 6, "shape": "distorted octahedral", "opposite_each_other": ["H₂O and OH", "H₂O and OH", "OH and OH"], "bonds_to_the_centre": [{"donor": "OH", "B3LYP-D4_lengths_Å": [2.021, 2.024, 2.038, 2.04], "ωB97M-V_bond_orders": [0.82, 0.81, 0.76, 0.76]}, {"donor": "H₂O", "B3LYP-D4_lengths_Å": [2.356, 2.368], "ωB97M-V_bond_orders": [0.29, 0.28]}], "ωB97M-V_charges_e": {"Hf": 1.69, "H₂O, on average": 0.17, "OH, on average": -0.51}, "most_positive_proton": {"on": "O", "ωB97M-V_charge_e": 0.435, "B3LYP-D4_bond_length_Å": 0.971}, "ωB97M-V_levels_eV": {"highest filled": -10.552, "lowest empty": 0.599}, "ωB97M-V_dipole_D": 15.72, "ωB97M-V_SMD_solvation_energy_kJ_per_mol": -217.2, "B3LYP-D4_zero_point_energy_kJ_per_mol": 253.5, "symmetry_number": 2, "searched": {"relaxations by the learned potential": 264, "constitutions ranked by DFT": 9, "forms that DFT began to relax": 6}, "other_forms": [{"form": "[Hf(OH)₄(H₂O)]", "spin": "singlet", "shape": "trigonal bipyramidal", "donors": {"OH": 4, "H₂O": 1}, "free_energy_above_it_with_no_outer_waters_kJ_per_mol": {"ωB97M-V": 10.7, "PBE0-D3(BJ)": 4.7, "r²SCAN-D4": 11.2, "LC-ωPBE-D3(BJ)": 7.1}}], "its_clusters_with_outer_waters": [{"hydrogen_bonds_given_to_the_outer_waters": 7, "hydrogen_bonds_taken_from_them": 5, "ωB97M-V_charge_on_them_e": 0.03, "B3LYP-D4_bonds_to_the_centre_Å": {"OH": [1.998, 2.036, 2.067, 2.097], "H₂O": [2.283, 2.369]}, "ωB97M-V_chemical_potential_less_that_with_no_outer_waters_kJ_per_mol": -18.2}, {"hydrogen_bonds_given_to_the_outer_waters": 8, "hydrogen_bonds_taken_from_them": 5, "ωB97M-V_charge_on_them_e": 0.0, "B3LYP-D4_bonds_to_the_centre_Å": {"OH": [2.013, 2.021, 2.071, 2.114], "H₂O": [2.293, 2.334]}, "ωB97M-V_chemical_potential_less_that_with_no_outer_waters_kJ_per_mol": -17.4}, {"hydrogen_bonds_given_to_the_outer_waters": 6, "hydrogen_bonds_taken_from_them": 4, "ωB97M-V_charge_on_them_e": 0.13, "B3LYP-D4_bonds_to_the_centre_Å": {"OH": [2.0, 2.057, 2.061, 2.087], "H₂O": [2.28, 2.326]}, "ωB97M-V_chemical_potential_less_that_with_no_outer_waters_kJ_per_mol": -18.5}]}, {"species": "C₁₀H₁₆N₂O₈", "spin": "singlet", "the_ligands'_movable_protons_are_on": {"carboxyl O": 2, "amine N": 2}, "most_positive_proton": {"on": "O", "ωB97M-V_charge_e": 0.439, "B3LYP-D4_bond_length_Å": 0.977}, "ωB97M-V_most_negative_donor's_charge_e": -0.73, "ωB97M-V_levels_eV": {"highest filled": -10.02, "lowest empty": 0.811}, "ωB97M-V_dipole_D": 15.64, "ωB97M-V_SMD_solvation_energy_kJ_per_mol": -289.6, "B3LYP-D4_zero_point_energy_kJ_per_mol": 751.2, "symmetry_number": 1, "searched": {"relaxations by the learned potential": 1056, "constitutions ranked by DFT": 9, "forms that DFT began to relax": 18}, "other_forms": [{"form": "C₁₀H₁₆N₂O₈", "spin": "singlet", "the_ligands'_movable_protons_are_on": {"carboxyl O": 2, "amine N": 2}, "conformation": "closed by a hydrogen bond from an acidic OH to another of its oxygens", "free_energy_above_it_with_no_outer_waters_kJ_per_mol": {"ωB97M-V": 3.5, "PBE0-D3(BJ)": -7.3, "r²SCAN-D4": -4.8, "LC-ωPBE-D3(BJ)": -1.3}}], "forms_compared_with_outer_waters": {"about": "Each is from its own search, and as DFT left it. Their free energies are by ωB97M-V and the learned potential's vibrations, and are unsure by about 10 kJ/mol. ", "forms": [{"form": "C₁₀H₁₆N₂O₈", "spin": "singlet", "the_ligands'_movable_protons_are_on": {"carboxyl O": 2, "amine N": 2}, "free_energy_kJ_per_mol": 0}, {"form": "C₁₀H₁₆N₂O₈", "spin": "singlet", "the_ligands'_movable_protons_are_on": {"carboxyl O": 2, "amine N": 2}, "conformation": "closed by a hydrogen bond from an acidic OH to another of its oxygens", "free_energy_kJ_per_mol": 19}]}, "its_clusters_with_outer_waters": [{"hydrogen_bonds_given_to_the_outer_waters": 2, "hydrogen_bonds_taken_from_them": 9, "ωB97M-V_charge_on_them_e": -0.26, "ωB97M-V_chemical_potential_less_that_with_no_outer_waters_kJ_per_mol": -24.2}, {"hydrogen_bonds_given_to_the_outer_waters": 2, "hydrogen_bonds_taken_from_them": 7, "ωB97M-V_charge_on_them_e": -0.16, "ωB97M-V_chemical_potential_less_that_with_no_outer_waters_kJ_per_mol": -21.1}, {"hydrogen_bonds_given_to_the_outer_waters": 2, "hydrogen_bonds_taken_from_them": 6, "ωB97M-V_charge_on_them_e": -0.12, "ωB97M-V_chemical_potential_less_that_with_no_outer_waters_kJ_per_mol": -29.5}]}, {"species": "[Hf(C₁₀H₁₂N₂O₈)(H₂O)₂]", "spin": "singlet", "coordination_number": 8, "shape": "dodecahedral", "bonds_to_the_centre": [{"donor": "carboxyl O of C₁₀H₁₂N₂O₈", "B3LYP-D4_lengths_Å": [2.116, 2.118, 2.142, 2.143], "ωB97M-V_bond_orders": [0.55, 0.54, 0.53, 0.52]}, {"donor": "amine N of C₁₀H₁₂N₂O₈", "B3LYP-D4_lengths_Å": [2.458, 2.459], "ωB97M-V_bond_orders": [0.34, 0.33]}, {"donor": "H₂O", "B3LYP-D4_lengths_Å": [2.31, 2.316], "ωB97M-V_bond_orders": [0.34, 0.33]}], "ωB97M-V_charges_e": {"Hf": 1.69, "C₁₀H₁₂N₂O₈": -2.09, "H₂O, on average": 0.2}, "most_positive_proton": {"on": "O", "ωB97M-V_charge_e": 0.441, "B3LYP-D4_bond_length_Å": 0.972}, "ωB97M-V_levels_eV": {"highest filled": -10.386, "lowest empty": 0.604}, "ωB97M-V_dipole_D": 2.62, "ωB97M-V_SMD_solvation_energy_kJ_per_mol": -233.0, "B3LYP-D4_zero_point_energy_kJ_per_mol": 758.1, "symmetry_number": 1.0, "searched": {"relaxations by the learned potential": 396, "constitutions ranked by DFT": 28, "forms that DFT began to relax": 8}, "other_forms": [{"form": "[Hf(C₁₀H₁₂N₂O₈)(H₂O)]", "spin": "singlet", "shape": "pentagonal bipyramidal", "donors": {"carboxyl O of C₁₀H₁₂N₂O₈": 4, "amine N of C₁₀H₁₂N₂O₈": 2, "H₂O": 1}, "free_energy_above_it_with_no_outer_waters_kJ_per_mol": {"ωB97M-V": 18.4, "PBE0-D3(BJ)": 10.7, "r²SCAN-D4": 17.4, "LC-ωPBE-D3(BJ)": 13.0}}], "B3LYP-D4_harmonic_wavenumbers_cm⁻¹": "59i 45 57 66 78 92 98 119 123 136 154 159 172 174 180 200 204 225 228 255 256 271 285 299 305 309 325 381 382 385 400 402 417 443 468 470 512 526 558 566 592 593 602 615 636 676 724 725 742 744 849 882 948 950 951 954 977 984 985 1003 1013 1042 1077 1109 1119 1120 1182 1230 1260 1272 1275 1311 1320 1324 1328 1329 1339 1362 1371 1374 1382 1385 1415 1426 1428 1439 1448 1475 1480 1556 1579 1677 1679 1685 1698 3063 3067 3069 3070 3073 3074 3125 3127 3132 3132 3134 3147 3734 3743 3807 3820", "B3LYP-D4_atoms_Å": "Hf 0.000 0.000 0.000; O 1.690 1.156 -0.632; C 2.837 0.681 -1.013; O 3.720 1.354 -1.540; C 3.007 -0.818 -0.801; N 2.077 -1.293 0.245; C 2.626 -0.980 1.590; C 1.540 -0.632 2.592; O 0.428 -0.224 2.062; O 1.742 -0.693 3.803; C 1.805 -2.750 0.112; C 0.545 -3.135 0.861; N -0.626 -2.345 0.385; C -1.719 -2.353 1.381; C -2.613 -1.133 1.197; O -3.753 -1.105 1.658; O -2.061 -0.142 0.565; C -1.120 -2.867 -0.914; C -0.428 -2.211 -2.095; O 0.078 -1.042 -1.840; O -0.406 -2.740 -3.204; H 2.754 -1.304 -1.755; H 4.053 -1.063 -0.564; H 3.252 -1.803 1.965; H 3.266 -0.087 1.526; H 1.717 -2.986 -0.955; H 2.655 -3.332 0.500; H 0.353 -4.212 0.731; H 0.662 -2.959 1.937; H -1.288 -2.278 2.389; H -2.312 -3.279 1.334; H -2.187 -2.623 -1.024; H -1.026 -3.962 -0.966; O -0.406 2.099 0.891; O -0.995 1.349 -1.589; H 0.303 2.745 0.728; H -0.551 2.101 1.852; H -1.712 1.936 -1.295; H -1.320 0.885 -2.378", "its_clusters_with_outer_waters": [{"hydrogen_bonds_given_to_the_outer_waters": 4, "hydrogen_bonds_taken_from_them": 6, "ωB97M-V_charge_on_them_e": 0.06, "B3LYP-D4_bonds_to_the_centre_Å": {"carboxyl O of C₁₀H₁₂N₂O₈": [2.13, 2.131, 2.142, 2.143], "amine N of C₁₀H₁₂N₂O₈": [2.49, 2.491], "H₂O": [2.217, 2.268]}, "ωB97M-V_chemical_potential_less_that_with_no_outer_waters_kJ_per_mol": -46.5}], "the_first_cluster's_B3LYP-D4_atoms_Å": "Hf 0.000 0.000 0.000; O 1.911 0.963 -0.104; C 3.058 0.389 -0.196; O 4.100 0.987 -0.502; C 3.064 -1.112 0.034; N 1.822 -1.542 0.709; C 1.952 -1.375 2.179; C 0.622 -1.045 2.831; O -0.266 -0.552 2.041; O 0.443 -1.199 4.045; C 1.482 -2.948 0.356; C 0.024 -3.261 0.626; N -0.886 -2.327 -0.093; C -2.232 -2.329 0.516; C -2.913 -0.985 0.328; O -4.124 -0.847 0.545; O -2.143 -0.014 -0.018; C -0.970 -2.669 -1.533; C 0.133 -2.005 -2.337; O 0.609 -0.923 -1.821; O 0.495 -2.458 -3.427; H 3.112 -1.574 -0.962; H 3.965 -1.417 0.586; H 2.406 -2.263 2.645; H 2.610 -0.518 2.390; H 1.725 -3.102 -0.701; H 2.113 -3.645 0.931; H -0.184 -4.300 0.323; H -0.196 -3.193 1.698; H -2.139 -2.477 1.601; H -2.864 -3.141 0.125; H -1.913 -2.276 -1.944; H -0.967 -3.758 -1.689; O -0.330 1.943 1.017; O -0.536 1.490 -1.624; H 0.412 2.575 1.231; H -1.044 2.024 1.719; H -1.310 2.066 -1.383; H -0.699 1.154 -2.565; O -3.613 3.667 -3.505; H -4.008 4.551 -3.486; H -3.324 3.492 -2.576; O 3.357 3.725 -0.531; H 2.682 3.692 -1.245; H 3.712 2.808 -0.518; O 1.649 3.630 1.610; H 2.285 3.708 0.851; H 1.340 4.533 1.780; O -2.044 0.022 4.546; H -2.078 0.280 5.479; H -1.168 -0.415 4.429; O -0.907 0.792 -4.112; H -1.049 1.671 -4.539; H -0.040 0.462 -4.452; O 1.415 3.280 -2.480; H 0.976 3.896 -3.085; H 0.704 2.697 -2.125; O -4.310 1.896 0.858; H -4.372 0.920 0.707; H -5.219 2.208 0.984; O -2.278 2.155 2.778; H -3.072 2.033 2.213; H -2.248 1.386 3.396; O -1.431 3.309 -5.105; H -0.734 3.922 -4.826; H -2.209 3.522 -4.531; O -2.652 3.080 -0.999; H -3.274 2.662 -0.351; H -2.317 3.873 -0.551; O 1.534 -0.281 -4.879; H 2.173 0.231 -4.331; H 1.330 -1.092 -4.364; O 3.228 1.426 -3.472; H 3.696 1.159 -2.664; H 2.595 2.116 -3.165"}], "run_times": ["a search by a learned potential (OrbMol-v2, with a cheap continuum), with single points by B3LYP-D4 in C-PCM water in PySCF, 2 runs (3 to 18 atoms): 18 to 164 s each on 8 vCPUs (AMD EPYC).", "relaxation of the likeliest forms by B3LYP-D4 in C-PCM water, in PySCF (18 atoms): 314 s on 8 vCPUs (AMD EPYC).", "a search by a learned potential (OrbMol-v2, with a cheap continuum), with single points and forces by B3LYP-D4 in C-PCM water in PySCF (21 atoms): 214 s on 8 vCPUs (AMD EPYC).", "relaxation of the likeliest forms by B3LYP-D4 in C-PCM water, in PySCF (3 atoms): 17 s on 4 vCPUs (AMD EPYC).", "vibrations by B3LYP-D4 in C-PCM water, in PySCF, 2 runs (3 to 12 atoms): 5 to 464 s each on 4 vCPUs (AMD EPYC).", "def2-TZVPD single points in PySCF, in four functionals in SMD water, and in ωB97M-V also in C-PCM and a vacuum, 5 runs (3 to 15 atoms): 11 to 368 s each on 4 vCPUs (AMD EPYC).", "vibrations by B3LYP-D4 in C-PCM water, in PySCF (15 atoms): 211 s on 16 vCPUs (AMD EPYC).", "a search for forms with more bound waters by a learned potential (OrbMol-v2, with a cheap continuum), with single points by B3LYP-D4 in C-PCM water in PySCF (21 atoms): 96 s on 8 vCPUs (AMD EPYC).", "a search of outer waters by a learned potential (OrbMol-v2, with a cheap continuum), 10 runs (51 to 75 atoms): 575 to 2,385 s each on 32 vCPUs (AMD EPYC, Intel Xeon).", "relaxation with outer waters by B3LYP-D4 in C-PCM water, in PySCF, 6 runs (51 atoms): 637 to 1,146 s each on 16 vCPUs (AMD EPYC, Intel Xeon).", "a search of outer waters by a learned potential (OrbMol-v2, with a cheap continuum), with a closed-shell stand-in for the centre, 4 runs (51 to 75 atoms): 645 to 3,162 s each on 32 vCPUs (AMD EPYC, Intel Xeon).", "vibrations with outer waters by B3LYP-D4 in C-PCM water, in PySCF, 28 runs (51 to 75 atoms): 1,506 to 4,749 s each on 32 vCPUs (AMD EPYC, Intel Xeon).", "def2-TZVPD single points in PySCF, in three functionals in SMD water, 3 runs (51 atoms): 943 to 1,152 s each on 16 vCPUs (AMD EPYC, Intel Xeon).", "a search by a learned potential (OrbMol-v2, with a cheap continuum), with single points by B3LYP-D4 in C-PCM water in PySCF, 2 runs (36 atoms): 658 to 1,252 s each on 16 vCPUs (AMD EPYC, Intel Xeon).", "relaxation of the likeliest forms by B3LYP-D4 in C-PCM water, in PySCF, 4 runs (36 to 39 atoms): 782 to 1,344 s each on 16 vCPUs (AMD EPYC, Intel Xeon).", "def2-TZVPD single points in PySCF, in four functionals in SMD water, and in ωB97M-V also in C-PCM and a vacuum, 12 runs (36 to 39 atoms): 696 to 1,593 s each on 16 vCPUs (AMD EPYC, Intel Xeon).", "a search by a learned potential (OrbMol-v2, with a cheap continuum), with single points and forces by B3LYP-D4 in C-PCM water in PySCF, 2 runs (36 to 51 atoms): 1,677 to 2,654 s each on 16 vCPUs (AMD EPYC).", "vibrations by B3LYP-D4 in C-PCM water, in PySCF, 5 runs (36 to 39 atoms): 1,099 to 3,221 s each on 32 vCPUs (AMD EPYC).", "relaxation with outer waters by B3LYP-D4 in C-PCM water, in PySCF, 8 runs (72 to 75 atoms): 1,025 to 2,819 s each on 32 vCPUs (AMD EPYC, Intel Xeon).", "def2-TZVPD single points in PySCF, in three functionals in SMD water, 7 runs (72 to 75 atoms): 1,283 to 2,027 s each on 60 vCPUs (AMD EPYC, Intel Xeon)."]}